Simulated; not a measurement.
{"title": "Ligand's removal by a hydrogen atom, on α-cristobalite SiO₂(101) with 4.9 single silanols per nm²: first VOCl₃ binds at O–H and loses Cl as HCl; and in this step an H atom takes the grafted group's Cl, as HCl", "sort": "ligand's removal by a hydrogen atom", "process": "Steps of this sort occur in a plasma's half-cycle of atomic layer deposition. These molecules and this surface are one of many combinations that were calculated for comparison, and need not be a working process.", "equation": "O–VOCl₂* + H → O–VOCl* + HCl", "notation": "A star marks what is bound to the surface. The atoms before a grafted atom count the surface's hydrogens that its ligands have taken, and it may be bonded to more.", "surface": "α-cristobalite SiO₂(101) with 4.9 single silanols per nm², carrying the product of O–H* + VOCl₃ → O–VOCl₂* + HCl. Its V atom is bonded to one O of the face's own", "molecules": ["VOCl₃, trichlorooxovanadium", "H, hydrogen atom", "HCl, hydrogen chloride"], "series": [{"series": "on α-cristobalite SiO₂(101) with 4.9 single silanols per nm²: first MOCl₃ binds at O–H and loses Cl as HCl; and in this step an H atom takes the grafted group's Cl, as HCl", "what_changes": "the central atom M", "here": "V"}, {"series": "on α-cristobalite SiO₂(101) with 4.9 single silanols per nm²: first VOL₃ binds at O–H and loses L as HL; and in this step an H atom takes the grafted group's L, as HL", "what_changes": "the ligand L", "here": "Cl"}], "method": {"slab": "The slab was cut from the bulk crystal, with two sheets of tetrahedra. Its lowest layers are held at the bulk's places, and their cut bonds are capped with H. Its top was annealed with the learned potential PET-MAD-S 1.6, and r²SCAN+rVV10 then chose among several forms. The cell has r²SCAN+rVV10's own lattice constants. For this record DFT relaxed all but the 40 held atoms of the slab's 115 (VSi₃₂H₁₅O₆₅Cl₂), in a periodic cell of 12.86 by 12.86 Å at 99° (1.63 nm²) that is 25 Å high.", "dft": "Plane-wave PAW DFT in our DFT code, with a cutoff of 540 eV (around which the plane waves fade out), the Γ point alone, Gaussian smearing of 0.01 eV and a dipole correction. Each gas is one molecule in a box, at the same cutoff. Structures were converged on r²SCAN+rVV10's own forces, to 0.03 eV/Å unless a doubt says otherwise, by our optimiser, in which a learned potential only chooses the next point. Each energy is then a single point with a search for lower electronic states, magnetic ones included. The values in HSE06-D3(BJ), rev-vdW-DF2, RPBE and ωB97M-V are such single points on r²SCAN+rVV10's structures, and not those methods' own minima or saddles. RPBE has no dispersion term, so can put a state that dispersion binds, as it does a large adsorbed molecule, far too high.", "search": "The radical was set down by rule at the 2 most open sites, and the path was sought in DFT from there, with no wider search. Each saddle has a negative curvature in DFT, and was followed down on both sides. Another path, or another reaction altogether, may exist.", "clusters": "A value “on a cluster” is the slab's in ωB97M-V, plus the named method's less ωB97M-V's on H6Cl2O3SiV, which is cut from each structure around the reacting atoms, with H on its 4 cut bonds. A gas is its own cluster. Those runs are our DFT code's, all-electron and scalar-relativistic, with the functionals in x2c-TZVPPall with added diffuse functions, and with no counterpoise correction. CCSD(T) is on restricted Hartree–Fock orbitals, with a frozen core and frozen natural orbitals, in x2c-TZVPPall, and MP2 adds the step to x2c-QZVPPall with diffuse functions, without extrapolating. Whatever the cluster leaves out, such as most of a molecule's binding by dispersion, stays the hybrid's. As a test of the cut, the change from r²SCAN+rVV10 to ωB97M-V in the reaction energy differs by 0.01 eV between cluster and slab, or 1% of that value.", "zero_point_terms": "They are harmonic, from the vibrations of 6 atoms at and around the reacting bonds, with all the others held. Each is for r²SCAN+rVV10's own states, and needn't suit a method whose value is between others.", "warnings": "The optimiser's points go through the program's interface for dynamics, which can warn of a trajectory's energy whenever the search jumps to an unrelated structure. A real change of electronic state at a given structure shows against its single point, and is then listed as a doubt."}, "known_errors": ["This sort of step hasn't been checked against measurements. Where 17 of our saddles' energies from the gas were set against experiments, mostly for small molecules on silicon and metals, r²SCAN+rVV10 was off by 0.38 eV on average (70% of their mean size), and too low in 16. On the same structures the error was 0.30 eV (55%) in rev-vdW-DF2, 0.28 eV (51%) in RPBE.", "On our structures, mostly of non-metals, VASP's single points repeated 133 of r²SCAN+rVV10's barriers to 0.008 eV on average (1% of their mean size), and 159 reaction energies to 0.012 eV (1%). A finer k-mesh moved such values by under 0.01 eV on average (under 1%), and by 0.17 eV at most.", "Energies are electronic ones, extrapolated to no smearing, with no zero-point, thermal or entropy terms and no spin–orbit coupling. They hold for this slab and coverage, and the slab's size wasn't varied for this case."], "reacting_bonds": {"site_and_mechanism": "at the ligand's Cl", "bonds_to_form": ["H116–Cl115"], "bonds_free_to_break_or_stay": ["V112–Cl115"]}, "outcome": "One saddle was found on the path. The path's largest rise is from the path's end to the products apart.", "values": [{"quantity": "barrier", "definition": "The energy of the saddle less that of the path's start. That minimum lies above the reactants apart in ωB97M-V, so there the rise from the gas is larger.", "eV": {"r²SCAN+rVV10": 0.02, "CCSD(T) on a cluster": 0.12, "HSE06-D3(BJ)": 0.09, "rev-vdW-DF2": 0.0, "RPBE": 0.06, "ωB97M-V": 0.12}, "agreement": "The slab's 4 methods with dispersion span 0.12 eV.", "zero_point_term_to_add_eV": {"r²SCAN+rVV10": -0.01}}, {"quantity": "saddle's energy from the gas", "definition": "The energy of the saddle less that of the reactants apart. It's negative where the saddle lies below the gas's level.", "eV": {"r²SCAN+rVV10": -0.02, "CCSD(T) on a cluster": null, "HSE06-D3(BJ)": 0.08, "rev-vdW-DF2": -0.03, "RPBE": 0.1, "ωB97M-V": 0.17}, "agreement": "The slab's 4 methods with dispersion lie on both sides of zero, and span 0.20 eV.", "zero_point_term_to_add_eV": {"r²SCAN+rVV10": 0.01}}, {"quantity": "reverse barrier", "definition": "The energy of the saddle less that of the path's end.", "eV": {"r²SCAN+rVV10": 1.78, "CCSD(T) on a cluster": 2.42, "HSE06-D3(BJ)": 2.29, "rev-vdW-DF2": 1.53, "RPBE": 1.39, "ωB97M-V": 2.71}, "agreement": "The slab's 4 methods with dispersion span 1.18 eV, or 66% of r²SCAN+rVV10's value.", "zero_point_term_to_add_eV": {"r²SCAN+rVV10": -0.17}}, {"quantity": "largest rise", "definition": "Each method's own largest rise from one state to a later one, between the reactants and the products, among the states that it calculated. In r²SCAN+rVV10 it's from the path's end to the products apart.", "eV": {"r²SCAN+rVV10": 0.39, "CCSD(T) on a cluster": 0.37, "HSE06-D3(BJ)": 0.34, "rev-vdW-DF2": 0.31, "RPBE": 0.1, "ωB97M-V": 0.36}, "agreement": "The slab's 4 methods with dispersion span 0.08 eV, or 21% of r²SCAN+rVV10's value.", "zero_point_term_to_add_eV": {"r²SCAN+rVV10": -0.05}}, {"quantity": "adsorption energy", "definition": "The energy of the path's start less that of the reactants apart. It's negative where the gas binds, before it reacts. That state is only where the aimed path led, and no other place was searched.", "eV": {"r²SCAN+rVV10": -0.04, "CCSD(T) on a cluster": null, "HSE06-D3(BJ)": -0.01, "rev-vdW-DF2": -0.04, "RPBE": 0.04, "ωB97M-V": 0.05}, "agreement": "The slab's 4 methods with dispersion disagree on the sign, and span 0.09 eV. RPBE, without dispersion, has the opposite sign to r²SCAN+rVV10.", "zero_point_term_to_add_eV": {"r²SCAN+rVV10": 0.02}}, {"quantity": "reaction energy", "definition": "The energy of the products apart less that of the reactants apart. It's negative where the step releases energy. The surface after was relaxed from this path's end, and may not be in its lowest form.", "eV": {"r²SCAN+rVV10": -1.41, "CCSD(T) on a cluster": null, "HSE06-D3(BJ)": -1.87, "rev-vdW-DF2": -1.25, "RPBE": -1.24, "ωB97M-V": -2.18}, "agreement": "The slab's 4 methods with dispersion agree on the sign, and span 0.93 eV, or 66% of r²SCAN+rVV10's value. RPBE, without dispersion, has the same sign as r²SCAN+rVV10.", "zero_point_term_to_add_eV": {"r²SCAN+rVV10": 0.14}}, {"quantity": "reaction energy before anything leaves", "definition": "The energy of the path's end less that of the reactants apart.", "eV": {"r²SCAN+rVV10": -1.8, "CCSD(T) on a cluster": null, "HSE06-D3(BJ)": -2.21, "rev-vdW-DF2": -1.56, "RPBE": -1.29, "ωB97M-V": -2.54}, "agreement": "The slab's 4 methods with dispersion agree on the sign, and span 0.98 eV, or 54% of r²SCAN+rVV10's value. RPBE, without dispersion, has the same sign as r²SCAN+rVV10.", "zero_point_term_to_add_eV": {"r²SCAN+rVV10": 0.19}}, {"quantity": "desorption energy of what leaves", "definition": "The energy of the products apart less that of the path's end. It includes the surface's relaxation afterwards, and no barrier to it was searched for.", "eV": {"r²SCAN+rVV10": 0.39, "CCSD(T) on a cluster": 0.37, "HSE06-D3(BJ)": 0.34, "rev-vdW-DF2": 0.31, "RPBE": 0.05, "ωB97M-V": 0.36}, "agreement": "The slab's 4 methods with dispersion agree on the sign, and span 0.08 eV, or 21% of r²SCAN+rVV10's value. RPBE, without dispersion, has the same sign as r²SCAN+rVV10.", "zero_point_term_to_add_eV": {"r²SCAN+rVV10": -0.05}}], "rate_constants": {"about": "log₁₀ of rates in s⁻¹ over one saddle at one site, by harmonic transition-state theory. Each takes its method's energies, and r²SCAN+rVV10's quantum vibrations of the atoms that the zero-point terms cover, with those under 50 cm⁻¹ raised to that. The spread is that of the methods with dispersion. It isn't the whole error, since tunnelling, other paths, anharmonic motion and the other atoms' entropy are left out. None is given where a barrier is too low for the theory, or from a molecule that the method binds by under 3kT. They haven't been checked against measurements, and aren't rates of growth or etching.", "tables": [{"of": "From the gas over the saddle. It's for a free site and an ideal gas at 1 Torr, and holds while adsorbed molecules mostly desorb again. None is given where they would mostly fill the site.", "rates": [{"celsius": 100, "log10_per_second": {"r²SCAN+rVV10": null, "HSE06-D3(BJ)": 5.0, "rev-vdW-DF2": null, "RPBE": 4.7, "ωB97M-V": 3.7}}, {"celsius": 200, "log10_per_second": {"r²SCAN+rVV10": null, "HSE06-D3(BJ)": 5.3, "rev-vdW-DF2": null, "RPBE": 5.0, "ωB97M-V": 4.3}}, {"celsius": 300, "log10_per_second": {"r²SCAN+rVV10": null, "HSE06-D3(BJ)": 5.5, "rev-vdW-DF2": null, "RPBE": 5.3, "ωB97M-V": 4.6}}, {"celsius": 400, "log10_per_second": {"r²SCAN+rVV10": null, "HSE06-D3(BJ)": 5.6, "rev-vdW-DF2": null, "RPBE": 5.4, "ωB97M-V": 4.9}}]}, {"of": "Backwards from the path's end over the saddle. The molecule can desorb instead, so this doesn't rank gases by how readily they react.", "rates": [{"celsius": 100, "log10_per_second": {"r²SCAN+rVV10": -8.3, "CCSD(T) on a cluster": -16.8, "HSE06-D3(BJ)": -15.1, "rev-vdW-DF2": -4.8, "RPBE": null, "ωB97M-V": -20.8}, "spread_in_decades": 16.0}, {"celsius": 200, "log10_per_second": {"r²SCAN+rVV10": -3.6, "CCSD(T) on a cluster": -10.3, "HSE06-D3(BJ)": -8.9, "rev-vdW-DF2": -0.8, "RPBE": null, "ωB97M-V": -13.4}, "spread_in_decades": 12.6}, {"celsius": 300, "log10_per_second": {"r²SCAN+rVV10": -0.5, "CCSD(T) on a cluster": -6.0, "HSE06-D3(BJ)": -4.9, "rev-vdW-DF2": 1.8, "RPBE": null, "ωB97M-V": -8.6}, "spread_in_decades": 10.4}, {"celsius": 400, "log10_per_second": {"r²SCAN+rVV10": 1.7, "CCSD(T) on a cluster": -3.0, "HSE06-D3(BJ)": -2.1, "rev-vdW-DF2": 3.6, "RPBE": null, "ωB97M-V": -5.2}, "spread_in_decades": 8.8}]}]}, "notes": ["A separate search over sites and conformers found no product of this equation alone that lies more than 0.05 eV below this path's.", "CCSD(T) on a cluster gave no energy for the surface before the step. Its T₁ diagnostic of 0.029 is too large for one reference to be trusted."], "states": {"about": "All of these are r²SCAN+rVV10's, unless a key names another method. An atom's number is its place in the cell, and a bonded neighbour is any atom within about 1.3 times the sum of the covalent radii, which at a saddle can be a mere contact. Energies count from the surface before the step, with any arriving gas far away. An imaginary wavenumber is from DFT's curvature along a direction that the optimiser's model gave, so its size is a lower limit. Stiff vibrations are the harmonic ones above 1300 cm⁻¹, of the atoms around the reacting bonds alone. Atoms' moments are Hirshfeld's. A slab's gap and edges are those of the whole thin slab at its k-points, surface states and underside included, so they aren't the material's own. Where a molecule has no bound empty level, its LUMO is a state of its box. The dipole is the whole cell's, and is positive where its positive end is on top.", "in_order": [{"state": "the surface before the step", "is": "a minimum", "lengths_Å": {"V112–Cl115": 2.14}, "bonded_neighbours_Å": {"V112": "O113 1.57, O105 1.73, Cl115 2.14, Cl114 2.16", "Cl115": "V112 2.14"}, "bader_charges_e": {"V112": 2.13, "Cl115": -0.46}, "gap_eV": {"r²SCAN+rVV10": 3.23, "HSE06-D3(BJ)": 4.54}, "band_edges_from_the_vacuum_eV": {"r²SCAN+rVV10": {"highest_filled": -8.24, "lowest_empty": -5.01}, "HSE06-D3(BJ)": {"highest_filled": -9.13, "lowest_empty": -4.6}}, "dipole_e_Å": -0.06}, {"state": "the arriving gas", "is": "an atom of H", "bonded_neighbours_Å": {"H116": "none"}, "bader_charges_e": {"H116": 0.0}, "moments_muB": {"molecule": 1.0, "H116": 1.0}}, {"state": "the path's start", "is": "a minimum", "energy_eV": -0.04, "lengths_Å": {"H116–Cl115": 3.02, "V112–Cl115": 2.14}, "bonded_neighbours_Å": {"V112": "O113 1.57, O105 1.73, Cl115 2.14, Cl114 2.16", "Cl115": "V112 2.14", "H116": "none"}, "bader_charges_e": {"V112": 2.13, "Cl115": -0.46, "H116": 0.01}, "moments_muB": {"cell": 1.0, "H116": 0.93}, "gap_eV": {"r²SCAN+rVV10": 2.75, "HSE06-D3(BJ)": 3.83}, "dipole_e_Å": -0.07}, {"state": "the saddle", "is": "a saddle", "energy_eV": -0.02, "lengths_Å": {"H116–Cl115": 2.27, "V112–Cl115": 2.15}, "angles_deg": {"V112–Cl115–H116": 115}, "imaginary_wavenumber_per_cm": 317, "bonded_neighbours_Å": {"V112": "O113 1.57, O105 1.73, Cl115 2.15, Cl114 2.16", "Cl115": "V112 2.15", "H116": "none"}, "bader_charges_e": {"V112": 2.12, "Cl115": -0.45, "H116": 0.02}, "moments_muB": {"cell": 1.0, "H116": 0.82, "V112": 0.11}, "gap_eV": {"r²SCAN+rVV10": 2.11, "HSE06-D3(BJ)": 2.99}, "dipole_e_Å": -0.05}, {"state": "the path's end", "is": "a minimum", "energy_eV": -1.8, "lengths_Å": {"H116–Cl115": 1.29, "V112–Cl115": 2.58}, "stiff_vibrations_per_cm": [2824], "bonded_neighbours_Å": {"V112": "O113 1.59, O105 1.84, O98 2.14, Cl114 2.28, Cl115 2.58", "Cl115": "H116 1.29, V112 2.58", "H116": "Cl115 1.29"}, "bader_charges_e": {"V112": 2.02, "Cl115": -0.28, "H116": 0.35}, "moments_muB": {"cell": 1.0, "V112": 0.98}, "gap_eV": {"r²SCAN+rVV10": 2.1, "HSE06-D3(BJ)": 4.18}, "dipole_e_Å": 0.07, "other_bonds_since_the_reactants": "O98–V112 formed"}, {"state": "the surface after the step", "is": "a minimum", "bonded_neighbours_Å": {"V112": "O113 1.59, O105 1.81, O98 2.06, Cl114 2.22"}, "bader_charges_e": {"V112": 2.02}, "moments_muB": {"cell": 1.0, "V112": 0.97}, "gap_eV": {"r²SCAN+rVV10": 1.89, "HSE06-D3(BJ)": 3.88}, "band_edges_from_the_vacuum_eV": {"r²SCAN+rVV10": {"highest_filled": -6.17, "lowest_empty": -4.28}, "HSE06-D3(BJ)": {"highest_filled": -7.55, "lowest_empty": -3.67}}, "dipole_e_Å": -0.46, "other_bonds_since_the_reactants": "O98–V112 formed"}, {"state": "the leaving gas", "is": "a molecule of HCl", "lengths_Å": {"H116–Cl115": 1.28}, "stiff_vibrations_per_cm": [2971], "bonded_neighbours_Å": {"Cl115": "H116 1.28", "H116": "Cl115 1.28"}, "bader_charges_e": {"Cl115": -0.29, "H116": 0.29}, "homo_lumo_gap_eV": {"r²SCAN+rVV10": 7.77, "HSE06-D3(BJ)": 8.29}}]}, "structures": {"about": "Positions in Å of the reacting groups and the atoms that hold them, with the vacuum along +z. The slab is periodic in its plane, so two bonded atoms may be printed a cell apart. The minima and saddles are r²SCAN+rVV10's.", "the path's start": "O98 1.31 11.29 13.81; O105 4.91 11.70 14.25; V112 4.06 11.99 15.73; O113 3.03 13.16 15.52; Cl114 3.02 10.23 16.41; Cl115 5.46 12.59 17.24; H116 4.66 10.26 18.99", "the saddle": "O98 1.32 11.28 13.81; O105 4.91 11.70 14.25; V112 4.05 11.99 15.73; O113 3.03 13.17 15.54; Cl114 3.01 10.22 16.42; Cl115 5.44 12.55 17.27; H116 5.33 11.31 19.17", "the path's end": "O98 1.59 11.09 13.96; O105 4.59 11.63 14.11; V112 3.16 11.76 15.26; O113 2.56 13.21 15.49; Cl114 2.29 10.16 16.63; Cl115 4.96 11.99 17.09; H116 4.25 11.23 17.85"}, "run_times": ["search for the lowest product with the learned potential PET-MAD and D3(BJ), 2 runs (116 to 117 atoms): 274 to 307 s each on 16 vCPUs (AMD EPYC).", "first guesses at the step's saddles with the learned potential PET-MAD and D3(BJ) (117 atoms): 385 s on 16 vCPUs (AMD EPYC).", "relaxations with a learned potential, and not DFT (115 atoms): 46 s on one shared H100.", "checks of the proposed structures with the learned potential PET-MAD and D3(BJ) (117 atoms): 27 s on 8 vCPUs (Intel Xeon).", "r²SCAN+rVV10 relaxation in our DFT code, with the learned potential PET-MAD choosing the steps, 11 runs (112 to 115 atoms): 32 to 1,066 s each on 16 vCPUs (AMD EPYC, Intel Xeon).", "r²SCAN+rVV10 single point in our DFT code, with a search for lower electronic states, 14 runs (112 to 116 atoms): 43 to 398 s each on 16 vCPUs (AMD EPYC, AMD EPYC 9755, Intel Xeon).", "r²SCAN+rVV10 relaxation of a molecule in our DFT code, with the learned potential PET-MAD choosing the steps, 3 runs (1 to 5 atoms): 11 to 27 s each on 8 vCPUs (AMD EPYC).", "r²SCAN+rVV10 single point of a molecule in our DFT code, with a search for lower electronic states, 3 runs (1 to 5 atoms): 27 to 38 s each on 8 vCPUs (AMD EPYC, Intel Xeon).", "r²SCAN+rVV10 search for saddles and their ends in our DFT code, with the learned potential PET-MAD choosing the steps (116 atoms): 1,906 s on 16 vCPUs (Intel Xeon).", "rev-vdW-DF2 single point of a molecule in our DFT code, with a search for lower electronic states, 2 runs (1 to 2 atoms): 17 s each on 8 vCPUs (AMD EPYC, Intel Xeon).", "RPBE single point of a molecule in our DFT code, with a search for lower electronic states, 2 runs (1 to 2 atoms): 10 s each on 8 vCPUs (AMD EPYC, AMD EPYC 9755).", "HSE06-D3(BJ) single point of a molecule in our DFT code, with a search for lower electronic states, 2 runs (1 to 2 atoms): 9 to 11 s each on 8 vCPUs (AMD EPYC, AMD EPYC 9755).", "ωB97M-V single point of a molecule in our DFT code, with a search for lower electronic states, 2 runs (1 to 2 atoms): 31 to 43 s each on 8 vCPUs (AMD EPYC, AMD EPYC 9755).", "rev-vdW-DF2 single point in our DFT code, with a search for lower electronic states (115 atoms): 65 s on 16 vCPUs (Intel Xeon).", "RPBE single point in our DFT code, with a search for lower electronic states (115 atoms): 23 s on 16 vCPUs (AMD EPYC).", "HSE06-D3(BJ) single point in our DFT code, with a search for lower electronic states (115 atoms): 13 s on one H200.", "ωB97M-V single point in our DFT code, with a search for lower electronic states (115 atoms): 25 s on one H200.", "rev-vdW-DF2 single points on 4 structures in our DFT code, with a search for lower electronic states (116 atoms): 311 s on 16 vCPUs (AMD EPYC).", "RPBE single points on 4 structures in our DFT code, with a search for lower electronic states (116 atoms): 205 s on 16 vCPUs (AMD EPYC).", "HSE06-D3(BJ) single points on 4 structures in our DFT code, with a search for lower electronic states (116 atoms): 2,315 s on 16 vCPUs (Intel Xeon).", "ωB97M-V single points on 4 structures in our DFT code, with a search for lower electronic states (116 atoms): 269 s on one H100.", "r²SCAN+rVV10 force constants by finite differences in our DFT code, 5 runs (114 to 116 atoms): 249 to 1,093 s each on 16 vCPUs (AMD EPYC).", "r²SCAN+rVV10 force constants by finite differences in our DFT code, 2 runs (1 to 2 atoms): 34 to 36 s each on 8 vCPUs (AMD EPYC, Intel Xeon).", "single points of a molecule or a capped cluster in HSE06-D3(BJ), ωB97M-V, r²SCAN+rVV10, in a triple-zeta basis, in our DFT code, 7 runs (1 to 13 atoms): 3 to 51 s each on 8 vCPUs (AMD EPYC, Intel Xeon).", "CCSD(T) of a molecule or a capped cluster in a triple-zeta basis, with MP2 in a quadruple-zeta one, in our DFT code, 5 runs (11 to 13 atoms): 109 to 560 s each on 16 vCPUs (AMD EPYC, Intel Xeon).", "CCSD(T) of a molecule or a capped cluster in a triple-zeta basis, with MP2 in a quadruple-zeta one, in our DFT code, 2 runs (1 to 2 atoms): 2 to 5 s each on 8 vCPUs (AMD EPYC)."]}